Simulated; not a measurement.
{"formula": "CaAl2Te4", "space_group": "P4/nbm", "property": "point defect", "of": {"defect": "Al on Te's site"}, "method": {"name": "DD-RSH-CAM supercell at one k-point, with the atoms held where r²SCAN+rVV10 left them after a search in PBEsol, and corrected for its size", "program": "VASP 6.6.1, with our DFT code for the band gap and the permittivities, and pydefect 0.10.1 for the correction"}, "notes": ["Charges from +3 to −3 were calculated, in a supercell of 56 atoms whose images lie 13.2 Å apart. There, at one mean-value k-point, away from Γ, VASP relaxed 23 defect structures with PBEsol, and then, with r²SCAN+rVV10, the best at each charge that the defect held. A relaxation stops, often at its first step in the second functional, once it is predicted to gain under 4 meV more in the first or 8 meV in the second, and that gain is counted. One that runs out of steps may have up to 50 meV left. The size correction (after Kumagai and Oba) uses a static permittivity of 12.2 to 12.9 by axis.", "VASP then ran DD-RSH-CAM on six of the defect's structures and on the perfect cell, with the atoms held. Those are the states that were stable in r²SCAN or might become so, and the hybrid hasn't tested any other charge. The valence-band top is the perfect cell's highest level, moved by r²SCAN's step from its k-point to the true top, and the gap of 2.2 eV is DD-RSH-CAM's by our DFT code. These values leave out spin–orbit coupling, which narrows the ground state's gap by 0.12 eV. DD-RSH-CAM's share of exact exchange falls from 100% at short range to 14% at long range, which is the inverse of the crystal's electronic permittivity, and is half way between at 0.4 Å.", "The remaining notes are on the crystal's structure and ground state.", "The gap in r²SCAN+rVV10 is typically 20 to 30% too narrow, by our tests.", "With spin–orbit coupling a gap in r²SCAN+rVV10 is usually too narrow, so it needn't be nearer the real one than the gap without."], "caution": "Some of these results are doubtful; see the notes after them.", "structure": {"origin_choice": 2, "cell": {"a": 8.08, "c": 6.703}, "sites": [["Ca", "2a", 0.25, 0.25, 0], ["Al", "2c", 0.75, 0.25, 0], ["Al", "2d", 0.75, 0.25, 0.5], ["Te", "8m", 0.0725, 0.9275, 0.2474]], "relaxed_in": "r²SCAN+rVV10", "starting_structure": "a calculated one, made by putting other elements into a structure from the Materials Project or the Crystallography Open Database and relaxing it with the learned potential PET-OMat"}, "values": {"host_band_gap_eV": 2.19, "stable_charges": [3, 1, 0, -1, -2], "further_charges_may_be_stable": true, "transition_levels": [{"charges": "+3/+1", "above_valence_band_eV": 0.45, "below_conduction_band_eV": 1.75}, {"charges": "+1/0", "above_valence_band_eV": 1.46, "below_conduction_band_eV": 0.74}, {"charges": "0/-1", "above_valence_band_eV": 1.74, "below_conduction_band_eV": 0.46}, {"charges": "-1/-2", "above_valence_band_eV": 2.04, "below_conduction_band_eV": 0.16}]}, "ground_state": {"method": "r²SCAN+rVV10", "program": "our DFT code", "energy_above_hull_meV_per_atom": 7, "magnetic_order": "none"}, "notes_on_the_results": {"notes": ["As the Fermi level rises through the gap, the defect's charge goes from +3 to +1, then 0, then −1, then −2. (+3/+1) lies 0.45 eV above the valence-band top and 1.75 eV below the conduction-band bottom. It takes more than one electron at once, but there the charge +2 lies 0.08 eV higher, so near that a negative U isn't shown. (+1/0) lies 1.46 eV above the valence-band top and 0.74 eV below the conduction-band bottom. (0/−1) lies 1.74 eV above the valence-band top and 0.46 eV below the conduction-band bottom. (−1/−2) lies 2.04 eV above the valence-band top and 0.16 eV below the conduction-band bottom.", "Counting from the valence-band top, the study from r²SCAN+rVV10's energies, in HSE06's gap of 2.0 eV, has (+3/+1) at 0.31 eV; (+1/0) at 1.13 eV; (0/−1) unsettled at 1.75 eV; (−1/−2) at 1.78 eV. That puts (+3/+1) 1.66 eV, (+1/0) 0.85 eV and (−1/−2) 0.20 eV below HSE06's conduction-band bottom. That study's energy at a charge of 0 isn't plain r²SCAN's, whose self-interaction tends to spread a carrier. The trapped electron's energy is taken from its orbital, as calculated in the same structure without that carrier. Not all of that study's levels are settled.", "At a charge of −2, with one unpaired electron and 36% of the atoms' spin on one Al, it has 3 Al at 2.51 Å and 2 Ca at 3.44 Å, where Te had 2 Al at 2.63 Å and 2 Ca at 3.41 Å, and one Al atom has moved 1.5 Å towards the defect's site. At a charge of −1, it has 3 Al at 2.52 to 2.56 Å, where Te had 2 Al at 2.63 Å and 2 Ca at 3.41 Å (of which 2 Ca are now 3.76 to 3.85 Å away), and lies 0.3 Å off the site, and one Al atom has moved 1.5 Å towards the defect's site. At a charge of 0, with one unpaired electron and 38% of the atoms' spin on one Al, it has 2 Al at 2.58 to 2.61 Å, 1 Te at 2.86 Å and 1 Ca at 3.50 Å, where Te had 2 Al at 2.63 Å and 2 Ca at 3.41 Å (of which 1 Ca is now 3.67 Å away), and lies 0.3 Å off the site, and one Te atom has moved 1.2 Å towards the defect's site. At a charge of +1, it has 2 Al at 2.63 to 2.70 Å and 2 Te at 2.92 Å, where Te had 2 Al at 2.63 Å and 2 Ca at 3.41 Å (of which 2 Ca are now 3.83 Å away), and lies 0.4 Å off the site, and 2 Te atoms have moved 1.1 Å towards the defect's site. At a charge of +3, it has 3 Al at 2.76 to 3.46 Å, 3 Te at 2.83 to 2.90 Å and 2 Ca at 3.62 Å, where Te had 2 Al at 2.63 Å and 2 Ca at 3.41 Å (of which 1 Al is now 4.89 Å away), and lies 1.1 Å off the site, and one Al atom has moved 1.2 Å away from the defect's site.", "With self-interaction taken out, the study in r²SCAN traps an electron 0.85 eV from the conduction-band bottom, at a charge of 0. Methods can differ by half an eV or more on such a carrier, even on one structure.", "That near the conduction-band bottom, and at so high a charge, (−1/−2) may not lie in the gap at all, given the error of the correction for the cell's size.", "No charge more positive than +3 was calculated, though it may reach one, so a level may be missing. Only the nearest neighbours are listed, so longer bonds may be left out."], "on_the_method": {"known_error": "This sort of defect wasn't checked systematically, but donors' levels deeper than 0.1 eV were 0.4 eV from measured ones on average, and anion vacancies' 0.2 eV."}}, "run_times": {"this_property": ["Our DFT code, r²SCAN DFPT permittivity and Born charges with their ground state (14 atoms, 36 k-points, further k-points of its own for the field's response): 37 s on 16 vCPUs (AMD EPYC).", "Our DFT code, RPA@r²SCAN dielectric matrix at one q-point with its ground state (14 atoms, 2 k-points, 1,826 empty bands, 150 eV screening cutoff): 91 s on 16 vCPUs (Intel Xeon).", "Our DFT code, DD-RSH-CAM single point (14 atoms, 36 k-points): 90 s on 16 vCPUs (Intel Xeon).", "Our DFT code, DD-RSH-CAM's screened stand-in single point with band energies (14 atoms, 36 k-points, bands at 1 k-point): 1.8 min on 16 vCPUs (Intel Xeon).", "Our DFT code, r²SCAN single point, 2 runs (14 atoms): 10 s (24 k-points) and 15 s (96 k-points) on 4 vCPUs (AMD EPYC).", "Our DFT code, r²SCAN single point with band energies (14 atoms, 24 k-points, bands at 53 k-points): 12 s on 16 vCPUs (AMD EPYC).", "Our DFT code, r²SCAN single point with band energies (14 atoms, 24 k-points, bands at 28 k-points): 20 s on 4 vCPUs (AMD EPYC).", "Our DFT code, HSE06 single point with band energies (14 atoms, 36 k-points, bands at 1 k-point): 53 s on 16 vCPUs (AMD EPYC).", "Our DFT code, r²SCAN single point with band energies (14 atoms, 54 k-points, bands at 4 k-points): 14 s on 4 vCPUs (Intel Xeon).", "Our DFT code, r²SCAN DFPT Γ-point phonons, permittivity and Born charges with their ground state (14 atoms, 36 k-points, further k-points of its own for the field's response): 1.8 min on 16 vCPUs (Intel Xeon).", "pydefect, finite-size charge corrections, 35 runs: 2 to 4 s each on 4 vCPUs, summing to 82 s.", "Its runs, timed or not, include those on the perfect crystal, and the semilocal search for the defect's structures."]}}